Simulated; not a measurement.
{"material": "P4/mmm NbRu(101) on Fd-3m LaMg₂(110)", "family": "joints between two conductors", "design": {"substrate": "LaMg2", "film": "NbRu", "fit": 1}, "method": "One abrupt interface between two stoichiometric slabs in vacuum, at 0 K, with the film strained to the substrate. Indices are on the axes of each space group's standard setting. Each crystal was relaxed beforehand in r²SCAN+rVV10 in VASP. The learned potential PET-MAD ranked its faces and endings, and with D3 chose the arrangement, and but for magnetic metals and some other magnets set the film's thinning and inner displacements and each slab's far face, which DFT holds as they are. r²SCAN+rVV10 in our DFT code (PAW, 480 eV, dipole correction) relaxed up to 6 Å on each side of the interface, and the same atoms of each slab alone, for up to three pairs of endings. The values are those of the pair with the highest work of separation less the cost of its two cuts, which is the potential's less what the bare slabs gain in DFT.", "check_against_measurements": {"summary": "The works were compared with published values for 30 pairs. The 6 pairs of solid elements, whose values rest on estimated surface energies, were 0.27 J/m² off (root mean square), but the 24 of a metal on a carbide, nitride or boride, mostly measured as liquid drops and then raised by 28% (the median by which the solid metals' calculated surface energies exceed their liquids' measured surface tensions), were 1.3 J/m² too high on average, and their differences hardly beat predicting none (1.15 against 1.26 J/m²). The work functions of 41 faces, nearly all of elements, were 0.31 eV off, and 0.11 eV too low on average. Works between other compounds, and the distance, are unchecked. About a fifth of the library was added after this comparison: most of its magnets, ordered alloys and semimetals, every crystal of over 24 atoms, and those with Pr, Nd or a noble gas.", "properties": {"work of separation": {"bar": "missed, with an error in a change of 1.18 J/m², against a bar of 0.45 and 1.44 for predicting no change", "least_change_taken_as_resolved": "1.45 J/m²"}, "contact potential": {"bar": "missed, with an error in a change of 0.41 eV, against a bar of 0.30 and 0.82 for predicting no change", "least_change_taken_as_resolved": "0.45 eV"}}}, "warnings": ["Nothing tests how far the two crystals would react in time, or whether this interface could be grown. Other faces, endings or oxygen contents can give very different values."], "substrate": {"formula": "LaMg2", "space_group": "Fd-3m", "lattice_lengths_A": [8.759, 8.759, 8.759], "face": "(110)", "cells_in_the_ending": 1, "outer_planes_before_relaxing": "Mg₂, La₂Mg₂ at 1.5 Å", "on_the_relaxed_bare_face": "each element's outermost atom lies at a depth of 0.0 Å for Mg and 1.6 Å for La", "bare_work_function_eV": 3.67}, "film": {"formula": "NbRu", "space_group": "P4/mmm", "lattice_lengths_A": [3.039, 3.039, 3.399], "face": "(101)", "cells_in_the_ending": 1, "outer_planes_before_relaxing": "NbRu, NbRu at 2.3 Å", "on_the_relaxed_bare_face": "each element's outermost atom lies at a depth of 0.0 Å for Nb and 0.3 Å for Ru", "note": "The lattice lengths are the unstrained crystal's, and the bare levels the strained film's.", "bare_work_function_eV": 4.41}, "fit": "4 cells of NbRu(101) on 1 of LaMg₂(110), with [010] along [1-10], in 54.2 Å² and 72 atoms; the film is strained by +1.9% and −3.9% in the plane and +1.6% along its normal", "values": {"work_of_separation_J_per_m2": 2.72, "shortest_distance_across_A": 2.67, "contact_potential_eV": 0.74}, "standard_errors": {"work_of_separation_J_per_m2": 0.01, "contact_potential_eV": 0.25, "shortest_distance_across_A": 0.01}, "definitions": {"work_of_separation_J_per_m2": "The energy to part the interface into two relaxed slabs, with the film still strained.", "shortest_distance_across_A": "The shortest distance between an atom of the substrate and one of the film.", "contact_potential_eV": "The film's work function less the substrate's, on the bare faces that join.", "standard_errors": "Rough allowances for tied endings, a field in a slab, charge in r²SCAN's bands or a semimetal's gap on the k-mesh. They aren't statistical, and leave out the method's own error."}, "search": ["the learned potential PET-MAD, with D3's dispersion, relaxed 32 placings of 3 pairs of endings, and has a work of separation of 3.06 J/m² for this one", "LaMg₂ ends, before relaxing and in one cell of its face, in Mg₂, La₂Mg₂ at 1.5 Å", "NbRu ends, before relaxing and in one cell of its face, in NbRu, NbRu at 2.3 Å"], "other_endings": ["in the same DFT with LaMg₂ ending in La₂Mg₂, Mg₂ at 1.5 Å, which ranks 0.02 J/m² behind: contact potential +1.24 eV and work of separation 2.70 J/m², with a bare work function of 3.17 eV for LaMg₂ and Ru–Mg nearest across (its joined cell's furthest atom, of Ru, moved 0.35 Å)", "in the same DFT with LaMg₂ ending in Mg, La₂Mg₂ at 1.5 Å (the cut goes through a plane of Mg₂, and leaves it partly filled, with Mg), which ranks 0.19 J/m² behind: contact potential +0.88 eV and work of separation 2.52 J/m², with a bare work function of 3.53 eV for LaMg₂ and Ru–Mg nearest across (its joined cell's furthest atom, of Mg, moved 0.84 Å)", "another pair of endings ties with the first, in this ranking or in the potential's alone, so its values could have come first"], "bonding": "shortest distance across 2.67 Å (Ru–Mg, the film's atom first); contacts within 1.17 times their covalent radii and 0.7 Å of both atoms' shortest: Ru–Mg 7.4 per nm² at 2.67–2.68 Å, Nb–Mg 14.7 per nm² at 2.88–3.25 Å, Nb–La 3.7 per nm² at 3.14 Å", "structure": {"cell_A": [[6.193, 0.0, 0.0], [0.0, 8.759, 0.0], [0.0, 0.0, 38.4]], "symbols": "La La Mg Mg Mg Mg La La Mg Mg Mg Mg La La Mg Mg Mg Mg La La Mg Mg Mg Mg Nb Ru Nb Ru Nb Ru Nb Ru Nb Ru Nb Ru Nb Ru Nb Ru Nb Ru Nb Ru Nb Ru Nb Ru Nb Ru Nb Ru Nb Ru Nb Ru Nb Ru Nb Ru Nb Ru Nb Ru Nb Ru Nb Ru Nb Ru Nb Ru", "substrate_atoms": 24, "positions_from_the_learned_potential_A": [[3.1, 2.27, 7.5], [6.19, 8.67, 7.5], [1.55, 5.48, 7.39], [4.64, 5.47, 7.39], [0.0, 3.21, 8.72], [3.1, 7.73, 8.72], [6.19, 6.65, 10.24], [3.09, 4.3, 10.24], [4.65, 1.09, 10.36], [1.55, 1.1, 10.36], [3.1, 7.66, 11.83], [0.0, 3.28, 11.83], [3.1, 2.2, 13.41], [6.19, 0.01, 13.42], [1.55, 5.48, 13.42], [4.65, 5.48, 13.42], [0.0, 3.21, 14.74], [3.1, 7.76, 14.74], [6.19, 6.79, 16.61], [3.1, 4.21, 16.63], [4.64, 1.12, 16.59], [1.55, 1.12, 16.58], [3.09, 7.52, 17.5], [0.0, 3.48, 17.5], [3.08, 2.72, 31.01], [4.64, 4.9, 30.78], [3.08, 4.91, 28.66], [4.63, 2.71, 28.75], [3.08, 2.76, 26.39], [4.63, 4.95, 26.39], [3.09, 5.47, 24.19], [4.64, 3.29, 23.94], [3.09, 3.3, 21.8], [4.64, 5.51, 21.79], [3.09, 5.48, 19.45], [4.62, 3.29, 19.65], [3.08, 7.1, 31.01], [4.64, 0.52, 30.78], [3.08, 0.53, 28.66], [4.63, 7.09, 28.75], [3.08, 7.14, 26.39], [4.63, 0.57, 26.39], [3.09, 1.1, 24.18], [4.63, 7.68, 23.94], [3.09, 7.71, 21.78], [4.64, 1.13, 21.76], [3.09, 1.18, 19.33], [4.66, 7.71, 19.66], [6.18, 2.72, 31.01], [1.54, 4.9, 30.78], [6.18, 4.91, 28.66], [1.53, 2.71, 28.75], [6.18, 2.76, 26.39], [1.54, 4.95, 26.39], [6.19, 5.47, 24.19], [1.54, 3.29, 23.94], [6.19, 3.3, 21.78], [1.54, 5.51, 21.79], [6.18, 5.53, 19.44], [1.56, 3.3, 19.66], [6.18, 7.1, 31.01], [1.54, 0.52, 30.78], [6.18, 0.53, 28.66], [1.53, 7.09, 28.75], [6.18, 7.14, 26.39], [1.54, 0.57, 26.39], [6.18, 1.1, 24.18], [1.54, 7.68, 23.94], [6.19, 7.71, 21.8], [1.54, 1.13, 21.75], [6.19, 1.07, 19.33], [1.52, 7.71, 19.66]], "relaxed_positions_A": [[3.1, 2.27, 7.5], [6.19, 8.67, 7.5], [1.55, 5.48, 7.39], [4.64, 5.47, 7.39], [0.0, 3.21, 8.72], [3.1, 7.73, 8.72], [6.19, 6.65, 10.24], [3.09, 4.3, 10.24], [4.65, 1.09, 10.36], [1.55, 1.1, 10.36], [3.1, 7.66, 11.83], [0.0, 3.28, 11.83], [3.1, 2.15, 13.38], [6.19, 0.05, 13.38], [1.55, 5.48, 13.39], [4.64, 5.48, 13.39], [-0.0, 3.25, 14.79], [3.1, 7.71, 14.79], [6.19, 6.77, 16.7], [3.09, 4.21, 16.72], [4.64, 1.11, 16.56], [1.55, 1.11, 16.56], [3.09, 7.57, 17.58], [-0.0, 3.43, 17.58], [3.09, 2.7, 31.08], [4.64, 4.88, 30.84], [3.09, 4.89, 28.73], [4.64, 2.7, 28.81], [3.09, 2.75, 26.46], [4.64, 4.93, 26.46], [3.09, 5.46, 24.28], [4.64, 3.29, 24.0], [3.09, 3.3, 21.89], [4.64, 5.51, 21.89], [3.09, 5.5, 19.59], [4.62, 3.29, 19.75], [3.09, 7.08, 31.08], [4.64, 0.51, 30.84], [3.09, 0.51, 28.73], [4.64, 7.07, 28.81], [3.09, 7.12, 26.46], [4.64, 0.56, 26.46], [3.09, 1.08, 24.26], [4.64, 7.67, 23.99], [3.09, 7.71, 21.87], [4.64, 1.13, 21.84], [3.09, 1.19, 19.41], [4.66, 7.71, 19.74], [6.19, 2.7, 31.08], [1.55, 4.88, 30.84], [6.19, 4.89, 28.73], [1.54, 2.7, 28.81], [6.19, 2.75, 26.46], [1.54, 4.93, 26.46], [6.19, 5.46, 24.28], [1.54, 3.29, 24.0], [6.19, 3.31, 21.87], [1.54, 5.51, 21.89], [6.19, 5.52, 19.58], [1.56, 3.29, 19.75], [6.19, 7.08, 31.08], [1.55, 0.51, 30.84], [6.19, 0.51, 28.73], [1.54, 7.07, 28.81], [6.19, 7.12, 26.46], [1.54, 0.56, 26.46], [6.19, 1.09, 24.26], [1.55, 7.67, 23.99], [6.19, 7.72, 21.89], [1.54, 1.13, 21.84], [6.19, 1.07, 19.42], [1.53, 7.71, 19.74]], "largest_force_eV_per_A": 0.036}, "run_times": ["structure search with the learned potential PET-MAD and D3 (72 atoms): 134 s on 16 vCPUs (AMD EPYC).", "r²SCAN+rVV10 relaxation of a slab in our DFT code, 7 runs (24 to 72 atoms): 22 to 907 s each on 16 vCPUs (AMD EPYC, Intel Xeon).", "r²SCAN+rVV10 single point of a slab in our DFT code, 7 runs (24 to 72 atoms): 32 to 306 s each on 16 vCPUs (AMD EPYC, Intel Xeon)."]}